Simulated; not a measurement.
{"formula": "Rb2Sm2PaTe6", "space_group": "C2/m", "property": "orbital make-up of the electronic states", "method": {"name": "r²SCAN+rVV10, with Löwdin's projections of the states", "program": "our DFT code", "known_error": "In our tests on 61 crystals, our DFT code and VASP agreed within 0.05 eV on a centre and 1 point on a share nine times in ten, but another choice of orbitals often changes a share by 10 to 60% of itself, and typically moves a centre by 0.1 eV, or by 0.3 for an early metal's d and 0.7 for a metal's p."}, "notes": ["Our DFT code projects the states on free atoms' orbitals, made orthogonal by Löwdin's method, and our own script averages over energy, so counts and shares are approximate.", "A shell's centre is the mean energy of the middle 80% of its filled states, over all its element's atoms, and its marks are the means around their 10% and 90% points. Its count includes its share of the bonds, so a formally empty shell has one too.", "Energies are from the valence-band top, and states are counted down to −12 eV, or −17 for Rb 4p, Sm 5d, Pa 6d, Te 5s and Te 5p. A shell may have gaps between its marks, so its centre is a mean and needn't be a level. Weight in a distant band can pull a mark far out, and the centre too.", "In reality the 5f states of Pa are much changed by spin–orbit coupling and by correlation, which are left out, so their figures are only a rough guide.", "The shares of the highest filled and the lowest empty state are means over any states that are degenerate with them. Those within 0.3 eV can differ, since a flatter band nearby can outweigh that state.", "The rest of the states lies in shells that aren't named, such as most elements' outer s, or in no orbital, as between the atoms. Most metals' empty p shells aren't projected on, so their neighbours' counts and shares take in part of that weight.", "The d shells of Sm and Pa are wide enough to take in part of the neighbours' states, so their weight in the filled states can be too high.", "These states are calculated without spin–orbit coupling, which would split Rb 4p and Te 5p.", "The remaining notes are on the crystal's structure and ground state.", "Few compounds of Pa have been made, so a missing competing phase is likelier than usual.", "Sm is calculated as trivalent, with its 4f electrons held in the core, so their moment and levels are left out. Its PAW file is pslibrary's, regenerated with an added f projector that was set by agreement with VASP.", "Sm's empty 4f level may really lie below the conduction band, and narrow the gap.", "A partly filled 5f shell has several states in r²SCAN, and a calculation can end in one that is up to 0.1 eV per atom above the lowest, with another gap and another ranking of the magnetic orders.", "With moments on an open 5f shell, the gap in r²SCAN+rVV10 was typically one to two thirds of HSE06's in our tests, both without spin–orbit coupling, which may narrow them.", "With spin–orbit coupling a gap in r²SCAN+rVV10 is usually too narrow, so it needn't be nearer the real one than the gap without.", "The ground state's values with spin–orbit coupling are our DFT code's without it, plus the changes that VASP finds in r²SCAN, since our DFT code can't add it with our PAW files that hold 4f electrons in the core.", "r²SCAN+rVV10 can choose the wrong magnetic order, or give one to a crystal that really has none."], "caution": "The crystal's structure or ground state is in some doubt; see the notes after the results.", "values": {"filled_shells": {"Rb 4p": {"electrons_per_atom": 6.0, "centre_eV": -11.87, "lower_mark_eV": -12.0, "upper_mark_eV": -11.4}, "Sm 5d": {"electrons_per_atom": 1.9, "centre_eV": null, "lower_mark_eV": null, "upper_mark_eV": -1.9}, "Pa 6d": {"electrons_per_atom": 2.5, "centre_eV": null, "lower_mark_eV": null, "upper_mark_eV": -2.1}, "Pa 5f": {"electrons_per_atom": 1.8, "centre_eV": -0.71, "lower_mark_eV": -2.3, "upper_mark_eV": 0.0}, "Te 5s": {"electrons_per_atom": 1.7, "centre_eV": -10.76, "lower_mark_eV": -11.4, "upper_mark_eV": -10.1}, "Te 5p": {"electrons_per_atom": 4.6, "centre_eV": -2.37, "lower_mark_eV": -3.5, "upper_mark_eV": -1.4}}, "shares_within_0.3_eV_of_the_valence_band_top_percent": {"Pa 5f": 98, "Sm 5d": 1, "Te 5p": 1}, "shares_within_0.3_eV_of_the_conduction_band_bottom_percent": {"Pa 5f": 52, "Sm 5d": 28, "Pa 6d": 8, "Te 5p": 7, "Te 5s": 1, "the rest": 5}, "shares_of_the_highest_filled_state_percent": {"Pa 5f": 100}, "shares_of_the_lowest_empty_state_percent": {"Sm 5d": 51, "Pa 6d": 26, "Te 5p": 11, "Te 5s": 1, "the rest": 11}, "other_spins_edge_below_the_valence_band_top_eV": 0.91, "other_spins_edge_above_the_conduction_band_bottom_eV": 0.09, "top_and_bottom_have_opposite_spins": false}, "structure": {"cell": {"a": 7.768, "b": 13.438, "c": 8.988, "beta": 106.99}, "sites": [["Rb", "4g", 0, 0.168, 0], ["Sm", "4h", 0, 0.3327, 0.5], ["Pa", "2c", 0, 0, 0.5], ["Te", "4i", 0.2619, 0, 0.2969], ["Te", "8j", 0.2347, 0.1633, 0.7044]], "relaxed_in": "r²SCAN+rVV10", "starting_structure": "a calculated one from the Alexandria database"}, "ground_state": {"method": "r²SCAN+rVV10", "program": "our DFT code", "energy_above_hull_meV_per_atom": 12, "magnetic_order_without_4f_moments": "ferromagnetic", "kind_of_order_is_decided_in_this_method": false}, "notes_on_the_results": {"notes": ["Part of Sm 5d lies far down, among the s bands, which pull its lower mark down to −8.9 eV, and can pull its centre too, which comes out at −3.01 eV, so neither is given as a value.", "Part of Pa 6d lies far down, among the s bands, which pull its lower mark down to −10.8 eV, and can pull its centre too, which comes out at −3.67 eV, so neither is given as a value.", "The highest energy at which Rb 4p holds most of the states is −11.73 eV, and the next band begins 0.20 eV above that.", "The remaining notes are on the crystal's structure and ground state.", "The ground state's moments on protactinium are the spins alone, without the orbital moments that spin–orbit coupling brings. The real moments on protactinium, and their order, may be quite different, or they may vanish.", "The magnetic order is undecided, since the lowest states are too close to rank with confidence. The spins lie 7.8 Å or more apart and hardly couple, so they would be paramagnetic at all but the lowest temperatures.", "The ground state's band edges weren't searched for again with spin–orbit coupling, so its gap with that may be too wide."]}, "run_times": {"this_property": ["Our DFT code, r²SCAN+rVV10 single point with density of states (11 atoms, 100 k-points, 567-point k-mesh for the density of states, spin-polarised): 81 s on 16 vCPUs (AMD EPYC)."]}}